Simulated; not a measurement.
{"formula": "AuAlS2", "space_group": "P2/c", "property": "band gap", "method": {"name": "HSE06, without phonons or spin–orbit coupling, but for the values that name the coupling", "program": "dft", "known_error": "In our tests on 150 semiconductors to which it gave 1 to 4 eV, HSE06 missed the measured gap by 0.3 eV on average, and was up to about 1 eV too narrow in ionic ones."}, "notes": ["The change that spin–orbit coupling makes to the gap is from HSE06 made self-consistent with it.", "In our tests on 16 gaps under 4 eV, HSE06 with the coupling was 0.2 eV narrower than measured on average, and it can be 1 eV narrower in an ionic crystal.", "Coordinates of k are in the reciprocal axes of the conventional cell."], "values": {"band_gap_eV": 1.29, "gap_type": "indirect", "valence_top_at": "zone-boundary point k = (0, 0.5, 0)", "conduction_bottom_at": "Γ", "least_direct_gap_eV": 2.17, "least_direct_gap_at": "Γ", "band_gap_with_spin_orbit_eV": 1.15, "least_direct_gap_with_spin_orbit_eV": 1.99}, "structure": {"cell": {"a": 6.961, "b": 3.553, "c": 6.133, "beta": 97.28}, "sites": [["Au", "2a", 0, 0, 0], ["Al", "2f", 0.5, 0.2325, 0.25], ["S", "4g", 0.3134, 0.2468, 0.5529]], "relaxed_in": "r²SCAN", "starting_structure": "a calculated one from the Alexandria database"}, "ground_state": {"method": "r²SCAN", "program": "dft", "energy_above_hull_meV_per_atom": 53, "band_gap_eV": 0.93, "band_gap_with_spin_orbit_eV": 0.8, "magnetic_order": "none"}, "notes_on_the_results": {"notes": ["The remaining notes are on the crystal's structure and ground state.", "The crystal lies 53 meV per atom above another structure of this formula, one from OQMD in space group R-3m."]}, "run_times": {"this_property": ["HSE06 single point with band energies, 2 runs (8 atoms, bands at 1 k-point): 10 s (45 k-points) and 19 s (96 k-points) on 16 vCPUs (Intel Xeon).", "HSE06+SOC single point with band energies (8 atoms, 45 k-points, bands at 1 k-point): 65 s on 16 vCPUs (Intel Xeon).", "Together these used 25 vCPU-minutes."]}}